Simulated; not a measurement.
{"series": "Exchange of hydroxide, oxide or water for C₆H₈O₇, to give M(V) with 1 × citrate, at a net charge of −1", "what_changes": "the element M", "about": "These values are gathered from the members' own records, and the series may have further members that aren't given here. A pair of members is compared in the methods that have both. The methods disagree on it if two put it in opposite orders, each by more than any stated margin, and it's otherwise too close to tell if one is within that margin. Signs are counted likewise. A percentage is null where the mean size is within the margin. Agreement between methods doesn't show that they're right.", "quantities": [{"quantity": "log₁₀ K of exchange, with 12 outer waters", "methods_and_checks": ["Single points in def2-TZVPD and SMD water, with any CCSD(T) in a local approximation (DLPNO) and near its basis limit, on B3LYP-D4's structures and vibrations of the lowest forms that a learned potential proposed, at 25 °C. Any CCSD(T) has ωB97M-V's outer waters. All methods share their arrangements, which scatter by about 6 kJ/mol a solute, so small differences between members may be chance. We found too few measured constants of this sort to check it. As a rough guide, this is the check of our binding constants. Against 553 binding constants that were measured, or follow from measured constants, ωB97M-V's values with 12 outer waters were 2.5 powers of ten off on average (50% of their mean size), with a mean error of +1.8."], "members": [{"member": "V", "note": "[VO₂(OH)₂]⁻ + C₆H₈O₇ ⇌ [VO(C₆H₅O₇)(OH)(H₂O)]⁻ + H₂O.", "ωB97M-V": 1.4, "PBE0-D3(BJ)": 0.4, "r²SCAN-D4": 1.0}, {"member": "Nb", "note": "[NbO(OH)₄(H₂O)]⁻ + C₆H₈O₇ ⇌ [Nb(C₆H₅O₇)(OH)₃]⁻ + 3 H₂O.", "ωB97M-V": 10.4, "PBE0-D3(BJ)": 12.8, "r²SCAN-D4": 11.0}, {"member": "Sb", "note": "[Sb(OH)₆]⁻ + C₆H₈O₇ ⇌ [Sb(C₆H₅O₇)(OH)₃]⁻ + 3 H₂O.", "ωB97M-V": 6.8, "PBE0-D3(BJ)": 9.2, "r²SCAN-D4": 5.7}, {"member": "Ta", "note": "[TaO(OH)₄(H₂O)]⁻ + C₆H₈O₇ ⇌ [Ta(C₆H₅O₇)(OH)₃]⁻ + 3 H₂O.", "ωB97M-V": 14.7, "PBE0-D3(BJ)": 18.0, "r²SCAN-D4": 15.3}], "agreement": {"margin": 0.5, "all methods": {"on_each_member's_sign": {"agree": 3, "disagree": 0, "too_close_to_tell": 1}, "on_each_pair's_order": {"agree": 6, "disagree": 0}}, "PBE0-D3(BJ) against ωB97M-V": {"on_each_member's_sign": {"agree": 3, "disagree": 0, "too_close_to_tell": 1}, "on_each_pair's_order": {"agree": 6, "disagree": 0}, "mean_difference": 1.78, "mean_absolute_difference_as_percent_of_the_mean_size": 27.3, "mean_absolute_difference_in_changes_between_members_as_percent_of_their_mean_size": 29.7}, "r²SCAN-D4 against ωB97M-V": {"on_each_member's_sign": {"agree": 4, "disagree": 0}, "on_each_pair's_order": {"agree": 6, "disagree": 0}, "mean_difference": -0.075, "mean_absolute_difference_as_percent_of_the_mean_size": 8.1, "mean_absolute_difference_in_changes_between_members_as_percent_of_their_mean_size": 14.0}}}, {"quantity": "log₁₀ K of exchange, with no outer waters", "methods_and_checks": ["Single points in def2-TZVPD and SMD water, with any CCSD(T) in a local approximation (DLPNO) and near its basis limit, on B3LYP-D4's structures and vibrations of the lowest forms that a learned potential proposed, at 25 °C. Each species' form was chosen by ωB97M-V, allowing for outer waters, and so needn't be its lowest without them, or in another method. We found too few measured constants of this sort to check it. As a rough guide, this is the check of our binding constants. Against 553 binding constants that were measured, or follow from measured constants, ωB97M-V's values with no outer waters were 9.3 powers of ten off on average (185% of their mean size), with a mean error of +9.3."], "members": [{"member": "V", "note": "[VO₂(OH)₂]⁻ + C₆H₈O₇ ⇌ [VO(C₆H₅O₇)(OH)(H₂O)]⁻ + H₂O.", "ωB97M-V": 2.7, "PBE0-D3(BJ)": 3.7, "r²SCAN-D4": 5.9, "LC-ωPBE-D3(BJ)": 3.7}, {"member": "Nb", "note": "[NbO(OH)₄(H₂O)]⁻ + C₆H₈O₇ ⇌ [Nb(C₆H₅O₇)(OH)₃]⁻ + 3 H₂O.", "ωB97M-V": 16.7, "PBE0-D3(BJ)": 19.3, "r²SCAN-D4": 18.7, "LC-ωPBE-D3(BJ)": 19.1}, {"member": "Sb", "note": "[Sb(OH)₆]⁻ + C₆H₈O₇ ⇌ [Sb(C₆H₅O₇)(OH)₃]⁻ + 3 H₂O.", "ωB97M-V": 10.9, "PBE0-D3(BJ)": 12.8, "r²SCAN-D4": 11.3, "LC-ωPBE-D3(BJ)": 12.9}, {"member": "Ta", "note": "[TaO(OH)₄(H₂O)]⁻ + C₆H₈O₇ ⇌ [Ta(C₆H₅O₇)(OH)₃]⁻ + 3 H₂O.", "ωB97M-V": 20.2, "PBE0-D3(BJ)": 22.3, "r²SCAN-D4": 21.1, "LC-ωPBE-D3(BJ)": 22.7}], "agreement": {"margin": 0.5, "all methods": {"on_each_member's_sign": {"agree": 4, "disagree": 0}, "on_each_pair's_order": {"agree": 6, "disagree": 0}}, "PBE0-D3(BJ) against ωB97M-V": {"on_each_member's_sign": {"agree": 4, "disagree": 0}, "on_each_pair's_order": {"agree": 6, "disagree": 0}, "mean_difference": 1.9, "mean_absolute_difference_as_percent_of_the_mean_size": 15.0, "mean_absolute_difference_in_changes_between_members_as_percent_of_their_mean_size": 8.6}, "r²SCAN-D4 against ωB97M-V": {"on_each_member's_sign": {"agree": 4, "disagree": 0}, "on_each_pair's_order": {"agree": 6, "disagree": 0}, "mean_difference": 1.63, "mean_absolute_difference_as_percent_of_the_mean_size": 12.9, "mean_absolute_difference_in_changes_between_members_as_percent_of_their_mean_size": 16.3}, "LC-ωPBE-D3(BJ) against ωB97M-V": {"on_each_member's_sign": {"agree": 4, "disagree": 0}, "on_each_pair's_order": {"agree": 6, "disagree": 0}, "mean_difference": 1.98, "mean_absolute_difference_as_percent_of_the_mean_size": 15.6, "mean_absolute_difference_in_changes_between_members_as_percent_of_their_mean_size": 8.4}}}, {"quantity": "the product's shortest bond from the centre to that ligand, in Å", "methods_and_checks": ["B3LYP-D4 in C-PCM water, with no outer waters. Each species' form was chosen by ωB97M-V, allowing for outer waters, and so needn't be its lowest without them, or in another method."], "members": [{"member": "V", "note": "In [VO(C₆H₅O₇)(OH)(H₂O)]⁻.", "B3LYP-D4": 1.799}, {"member": "Nb", "note": "In [Nb(C₆H₅O₇)(OH)₃]⁻.", "B3LYP-D4": 1.953}, {"member": "Sb", "note": "In [Sb(C₆H₅O₇)(OH)₃]⁻.", "B3LYP-D4": 2.0}, {"member": "Ta", "note": "In [Ta(C₆H₅O₇)(OH)₃]⁻.", "B3LYP-D4": 1.973}]}]}